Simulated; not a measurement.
{"formula": "NiCrSbO6", "space_group": "P4_2nm", "property": "band gap", "method": {"name": "HSE06, without phonons or spin–orbit coupling, but for the values that name the coupling", "program": "dft", "known_error": "In our tests on 44 magnetic insulators of 3d metals, HSE06 missed the measured gap, mostly an edge of absorption, by 0.7 eV on average, and was usually too wide."}, "notes": ["Whether the gap is direct is judged in the zone of the magnetic cell, which is twice as large as the crystal's primitive cell and folds its bands.", "HSE06 can hold up moments and open a false gap in a compound that is really a metal, as many with one d electron or a mixed valence are.", "That is with the moments along c, and is only an estimate, since a magnet's band edges may be other states in the two methods.", "The remaining notes are on the crystal's structure and ground state.", "r²SCAN+U can choose the wrong magnetic order, or give one to a crystal that really has none."], "caution": "The crystal's structure or ground state is in some doubt; see the notes after the results.", "structure": {"cell": {"a": 4.518, "c": 9.051}, "sites": [["Ni", "2a", 0, 0, 0], ["Cr", "2a", 0, 0, 0.3359], ["Sb", "2a", 0, 0, 0.6671], ["O", "4c", 0.1902, 0.1902, 0.4921], ["O", "4c", 0.1942, 0.1942, 0.1741], ["O", "4c", 0.2109, 0.2109, 0.8299]], "relaxed_in": "r²SCAN+U (U = 2.4 eV on Ni and 1 eV on Cr)", "starting_structure": "a calculated one from the Alexandria database"}, "values": {"band_gap_eV": 0.96, "gap_type": "indirect", "least_direct_gap_eV": 1.05, "band_gap_with_spin_orbit_eV": 0.95, "sizes_of_the_largest_moments_within_atomic_spheres_μB": {"Ni": 1.66, "Cr": 1.16}}, "ground_state": {"method": "r²SCAN+U", "program": "dft", "energy_above_hull_meV_per_atom": 122, "band_gap_eV": 0.22, "band_gap_with_spin_orbit_eV": 0.21, "magnetic_order": "antiferromagnetic"}, "notes_on_the_results": {"notes": ["The gap with spin–orbit coupling is HSE06's, less the 0.01 eV that the coupling takes from the gap in r²SCAN+U on this structure.", "The coupling changes the ground state's gap by at most a third, and on average narrows its direct gaps by under a third of the least one, so the bands are taken not to be inverted by it.", "The remaining notes are on the crystal's structure and ground state.", "The ground state's band edges weren't searched for again with spin–orbit coupling, so its gap with that may be too wide."]}, "run_times": {"this_property": ["HSE06 single point with band energies, 4 runs (36 atoms, 32 k-points, spin-polarised): from 77 s (bands at 4 k-points) to 5.0 min (bands at 15 k-points) on 32 vCPUs (Intel Xeon), summing to 9.5 min.", "PBEsol+U single point, 4 runs (36 atoms, 9 k-points, spin-polarised): 9 to 23 s each on 4 vCPUs (Intel Xeon), summing to 63 s.", "PBEsol+U search for the lowest filling of the orbitals (36 atoms, 9 k-points, spin-polarised, light settings): 10 min on 4 vCPUs (Intel Xeon).", "Together these used 5.8 vCPU-hours."]}}